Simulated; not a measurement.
{"formula": "LaCoSn2", "space_group": "Cmcm", "property": "Bader charges", "method": {"name": "r²SCAN, with Bader's analysis of the density", "program": "our DFT code", "known_error": "In our tests on over 100 crystals, our DFT code's and VASP's mean charges of an element differed by 0.01 e in the median, and by about 0.3 e at most, in perchlorates, where our DFT code's match a calculation with all the electrons."}, "notes": ["Sites are numbered by element in the order of the structure's list, and are given only where an element's atoms differ by 0.05 e or more.", "A Bader charge is not an oxidation state: in a salt it's usually smaller, and in an alloy it also counts how the atoms share the space.", "Our own script averages the atoms' charges, and gives any maximum of the density on a bond between two like atoms of a non-metal or metalloid to those atoms.", "Electrons between the atoms, as in an electride, count as an atom's unless the density has a maximum there.", "The values leave out spin–orbit coupling.", "The remaining notes are on the crystal's structure and ground state.", "r²SCAN puts the magnetic metals Cr, Fe and Co too low in energy beside many of their compounds, so one that has been made can seem unstable, most of all where that element is among its competing phases.", "r²SCAN can give a metal moments that are too large, or that the real one lacks, and can choose the wrong order."], "caution": "The crystal's structure or ground state is in some doubt; see the notes after the results.", "structure": {"cell": {"a": 4.561, "b": 17.299, "c": 9.504}, "sites": [["La", "4a", 0, 0, 0], ["La", "4c", 0, 0.2058, 0.25], ["Co", "8f", 0, 0.3552, 0.5031], ["Sn", "4c", 0, 0.4094, 0.25], ["Sn", "4c", 0, 0.5763, 0.25], ["Sn", "8f", 0, 0.1961, 0.5854]], "relaxed_in": "r²SCAN", "starting_structure": "a guess, made by putting other elements into another crystal's structure, and relaxing or resizing it with learned potentials"}, "values": {"mean_charges_e": {"La": 1.43, "Co": -0.53, "Sn": -0.45}, "charges_of_unlike_sites_e": {"La1": 1.51, "La2": 1.35, "Sn1": -0.33, "Sn2": -0.84, "Sn3": -0.32}, "mean_basin_volumes_Å3": {"La": 23.1, "Co": 17.4, "Sn": 26.6}}, "ground_state": {"method": "r²SCAN", "program": "our DFT code", "energy_above_hull_meV_per_atom": 86, "magnetic_order": "antiferromagnetic"}, "notes_on_the_results": {"notes": ["The remaining notes are on the crystal's structure and ground state.", "Another structure of this formula, one built by analogy with a form of LaNiSn₂, in space group Cmcm too but with its atoms arranged differently, lies 61 meV per atom below the crystal.", "In its magnetic order, a distortion shifts atoms by up to 0.03 Å, which is averaged out in the structure that is given."]}, "run_times": {"this_property": ["Our DFT code, r²SCAN single point with Bader charges (32 atoms, 126 k-points, spin-polarised): 5.3 min on 16 vCPUs (AMD EPYC)."]}}